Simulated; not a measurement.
{"fragment": "SiF2", "formula": "SiF2", "face": "Ir(111)", "about": "Part of a network of reactions for the thermal atomic layer deposition of Ir on itself. The slab was cut from the crystal at rev-vdW-DF2's lattice (a = 3.859 Å), and is 11.1 Å thick, with its lowest 67% of atoms held. In rev-vdW-DF2's tests of this slab with Cl, CO and an adatom, a finer k-mesh than the energies' moved an energy of adsorption by up to 0.02 eV (1.0%), a wider cell (where the site was the same) by 0.05 eV (2.3%), and more held layers by 0.06 eV (2.9%), where the percentages are of those energies' mean size.", "method": "Plane-wave PAW DFT. rev-vdW-DF2 made the structures and vibrations, from starts that learned potentials proposed, and r²SCAN+rVV10, optB88-vdW and RPBE are single points on those structures. optB88-vdW is close kin to rev-vdW-DF2, so their agreement shows little, and RPBE has no dispersion, so it binds large fragments too weakly. A star marks what is adsorbed. Each fragment is alone in its cell on a clean face, where a film that grows is crowded and rough. Energies are electronic, with no zero-point energy unless they say so. The slab is Ir96, with its lowest 64 atoms held, in a cell of 1.03 nm² by 27.5 Å, with a dipole correction. Its k-mesh is 2×2 shifted for structures and 3×3 shifted for energies, which are extrapolated from a Gaussian smearing of 0.2 eV. Each energy had a search for lower electronic states. rev-vdW-DF2's also tested for a magnet, and the other methods have spin only where it found one. Free molecules and solids were relaxed in rev-vdW-DF2 too, in cells and meshes of their own, and each method has one cutoff for them and the slab. Atoms count as bonded within 1.22 times the sum of their covalent radii plus 0.1 Å, and hollows of different stacking aren't told apart. Wavenumbers are with the slab held still, so by the reduced mass the stretch of a bond to one of its atoms is too low, by up to about half where that atom is much the lighter.", "search": "The learned potential PET-MAD relaxed 112 starts, which were made by docking it at random sites. It then tried 64 changes to the lowest. Another learned potential relaxed 144 more starts. DFT relaxed 3 of the proposed structures.", "known_errors": ["Against 9 binding energies of H, O and small molecules on Ru, Rh and Ir, derived from measurements, the mean absolute error was 0.33 eV (29% of the mean size) in rev-vdW-DF2, 0.49 (43%) in r²SCAN+rVV10, 0.33 (29%) in optB88-vdW and 0.29 (25%) in RPBE. In rev-vdW-DF2, all of them were too strong. RPBE's error is mostly that of NH₃ and two alkanes, which it binds too weakly or not at all. In rev-vdW-DF2, 7 differences between them of over 0.2 eV (0.61 on average) were 25% off, and 100% had the right sign. So rev-vdW-DF2 missed our pass mark (0.2 eV and 25%, with differences under 50% off and 85% right in sign). Trends between faces are barely tested. No measured case had a halogen, a precursor or a large ligand, or was on Mo or a compound.", "A random 75 early fragments were searched again, about three times as hard and from another seed. In rev-vdW-DF2 that found a state over 0.1 eV lower (3% of a mean formation energy) in 6 of them, by at most 0.8 eV. The larger ones among them had had about 50 to 65 starts on PET-MAD, where later ones have 112."], "adsorption_energy_eV": {"reaction": "SiF2(g) → SiF2*", "rev-vdW-DF2": -3.16, "r²SCAN+rVV10": -3.8, "optB88-vdW": -3.11, "RPBE": -2.64, "range": "1.16 eV, 37% of their mean size (0.69 eV without RPBE)", "signs": "agree"}, "formation_energy_eV": {"reaction": "2 HF(g) + SiH4(g) → SiF2* + 3 H2(g)", "rev-vdW-DF2": -4.26, "r²SCAN+rVV10": -4.66, "optB88-vdW": -4.31, "RPBE": -3.52, "range": "1.14 eV, 27% of their mean size (0.40 eV without RPBE)", "signs": "agree"}, "desorption": {"about": "Whole, by detailed balance with an ideal gas, assuming that every collision sticks with no barrier, on 15 sites a nm². It may react sooner. The adsorbate's atoms vibrate harmonically on a rigid slab, with imaginary modes and those under 50 cm⁻¹ raised to that, which understates the entropy of what is loosely bound.", "°C": [200, 300, 400], "rev-vdW-DF2_zero_point_change_on_adsorbing_eV": 0.06, "free_energy_of_adsorption_at_10_Pa_eV": {"rev-vdW-DF2": [-1.85, -1.6, -1.34], "r²SCAN+rVV10": [-2.49, -2.23, -1.98], "optB88-vdW": [-1.8, -1.55, -1.29], "RPBE": [-1.33, -1.07, -0.82]}, "log10_rate_constant_per_s": {"rev-vdW-DF2": [-15.7, -10.1, -6.1], "r²SCAN+rVV10": [-22.5, -15.7, -10.9], "optB88-vdW": [-15.2, -9.6, -5.8], "RPBE": [-10.1, -5.5, -2.2], "range": [12.4, 10.2, 8.7], "range_without_RPBE": [7.3, 6.1, 5.1]}}, "in_rev-vdW-DF2": {"bonded": "Si to 2 Ir", "bonds_to_the_slab_Å": {"Si2–Ir(s)": [2.35, 2.35]}, "own_bonds_Å": {"F1–Si2": 1.61, "Si2–F3": 1.61}, "bader_charge_e": 0.7, "bader_charges_e": {"F1": -0.85, "Si2": 2.4, "F3": -0.85}, "work_function_eV": {"clean": 5.75, "with_it": 6.09}, "d_band_centre_of_the_bonded_atoms_when_clean_eV": -2.13, "largest_move_of_a_slab_atom_Å": 0.11, "wavenumbers_cm-1": "50 97 119 161 217 268 386 830 853", "structure_Å": "F1 0.00 0.00 2.97; Si2 1.09 0.63 1.98; F3 2.16 1.25 3.01; Ir(s) 1.83 -0.57 0.10; Ir(s) 0.41 1.87 0.10"}, "run_times": ["a search for a fragment's poses with the learned potential PET-MAD (99 atoms): 455 s on 16 vCPUs (AMD EPYC).", "relaxations with a learned potential, and not DFT (99 atoms): 13 s on one shared H100.", "rev-vdW-DF2 relaxation of a slab, 4 runs (96 to 99 atoms): 58 to 127 s each on 16 vCPUs (AMD EPYC).", "rev-vdW-DF2 single point on a slab, with a search for lower electronic states, 3 runs (96 to 99 atoms): 30 to 457 s each on 16 vCPUs (AMD EPYC).", "r²SCAN+rVV10 single point on a slab, with a search for lower electronic states, 2 runs (96 to 99 atoms): 206 to 1,004 s each on 16 vCPUs (AMD EPYC, Intel Xeon).", "optB88-vdW single point on a slab, with a search for lower electronic states, 2 runs (96 to 99 atoms): 52 to 68 s each on 16 vCPUs (AMD EPYC).", "RPBE single point on a slab, with a search for lower electronic states, 2 runs (96 to 99 atoms): 39 to 123 s each on 16 vCPUs (AMD EPYC, Intel Xeon).", "rev-vdW-DF2 force constants of an adsorbate by finite differences in the DFT code (99 atoms): 577 s on 16 vCPUs (AMD EPYC)."]}